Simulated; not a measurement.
{"formula": "BaGeTeO6", "space_group": "P-6c2", "property": "vacancy", "of": {"defect": "O vacancy", "charge": 0}, "method": {"name": "r²SCAN supercell, relaxed in a fixed cell", "program": "dft", "known_error": "In 25 pure metals the vacancy's energy was 0.3 eV from the measured one on average and up to 1.1 eV off, and O's in twelve oxides 0.8 eV and up to 1.9; no alloy or metallic compound was checked, and of magnetic compounds only two oxides, whose O vacancies were 0.3 and 0.9 eV too high."}, "notes": ["It is in a supercell of 72 atoms that repeats every 10.2 Å.", "In the compound the chemical potential of O is at most its element's, and wherever it is lower, the vacancy costs less by as much.", "Only the neutral defect was calculated, though in a crystal with a gap a charged one may cost less.", "The values leave out spin–orbit coupling.", "The remaining notes are on the crystal's structure and ground state.", "The gap in r²SCAN is typically 20 to 30% too narrow, by our tests."], "values": {"formation_energy_with_its_atom_put_in_its_element_eV": 2.95, "the_same_with_no_atom_moved_eV": 4.17, "element_as": "O₂ molecules", "change_of_net_moment_muB": 0.0}, "structure": {"cell": {"a": 5.109, "c": 11.669}, "sites": [["Ba", "2b", 0, 0, 0.25], ["Ge", "2c", "1/3", "2/3", 0], ["Te", "2e", "2/3", "1/3", 0], ["O", "12l", 0.0039, 0.3885, 0.093]], "relaxed_in": "r²SCAN", "starting_structure": "a calculated one from the Open Quantum Materials Database"}, "ground_state": {"method": "r²SCAN", "program": "dft", "energy_above_hull_meV_per_atom": 0, "magnetic_order": "none"}, "notes_on_the_results": {"notes": ["Relaxing moves the nearest atoms: 1 Ge by 0.40 Å outwards; 1 Te by 0.21 Å inwards.", "The crystal's gap in r²SCAN is 3.86 eV, and the vacancy leaves 2.0 electrons in it, about 1.3 eV above the valence band. Further filled levels lie up to about 0.2 eV above the valence band.", "A learned potential (PET-OMat) gave DFT its first guess, and found no other low minimum by pushing the atoms around this vacancy. From the undistorted crystal, DFT reached the same energy."]}, "run_times": {"this_property": ["The learned potential PET-OMat, relaxations of a supercell with a vacancy (71 atoms, 1 defect position): 79 s on 16 vCPUs (AMD EPYC).", "r²SCAN relaxation in a fixed cell, 3 runs (2×2×2 k-mesh): from 20 s (72 atoms, 6 steps) to 45 s (71 atoms, 8 steps) on 16 vCPUs, summing to 1.7 min.", "r²SCAN single point, 6 runs (71 atoms): from 21 s to 41 s (both of those: 2×2×2 k-mesh, spin-polarised) on 16 vCPUs, summing to 2.9 min.", "r²SCAN single point, 2 runs (18 atoms): 7 s (32 k-points) and 10 s (108 k-points) on 4 vCPUs (AMD EPYC).", "Together these used 95 vCPU-minutes.", "Its runs, timed or not, include those on the perfect crystal, but not any shared ones behind its element's energy."]}}